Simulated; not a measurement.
{"formula": "La2Pd4GaSi3", "space_group": "P-4m2", "property": "surface energy and work function", "of": {"face": "(1 1 2)", "termination": "PdSi, with La2Pd2GaSi at 0.64 Å beneath it as cut"}, "method": {"name": "r²SCAN on a slab", "program": "dft", "known_error": "In our r²SCAN tests, work functions were 0.2 eV too low on average and up to 0.7 (37 faces of 16 crystals), and five elements' mean surface energies within 21% of measurement; compounds' are untested."}, "notes": ["The surface stress is rough: in our test on one face of a metal, it went from 0.8 to 1.9 N/m with the mesh and the thickness.", "The cut breaks 11.2 La–Pd (3.27 to 3.32 Å), 8.4 La–Si (3.29 to 3.30 Å), 8.4 Pd–Si (2.49 to 2.52 Å), 2.8 La–Ga (3.29 Å), 2.8 Pd–Ga (2.52 Å) and 2.8 Pd–Pd (3.05 Å) bonds per nm², besides 2.8 Ga–Si (3.05 Å) contacts, for the two new faces together.", "The slab is bare and stoichiometric. A learned potential (PET-OMat) chose its cut and starting positions, from which r²SCAN relaxed it. A reconstruction may have been missed, and no other thickness was tried."], "values": {"surface_energy_J_per_m2": 1.15, "work_function_eV": 3.72, "tensile_surface_stress_averaged_over_directions_N_per_m": 0.9, "outer_atoms_move_out_from_slab_middle_A": {"Pd": -0.33, "Si": -0.29}}, "structure": {"cell": {"a": 4.308, "c": 10.036}, "sites": [["La", "2g", 0, 0.5, 0.2523], ["Pd", "1a", 0, 0, 0], ["Pd", "1b", 0.5, 0.5, 0], ["Pd", "2g", 0, 0.5, 0.6303], ["Ga", "1c", 0.5, 0.5, 0.5], ["Si", "1d", 0, 0, 0.5], ["Si", "2g", 0, 0.5, 0.875]], "relaxed_in": "r²SCAN", "starting_structure": "a calculated one from the Alexandria database", "slab": {"atoms": 40, "thickness_A": 10.4, "surface_cell": {"a": 6.09, "b": 11.74, "gamma": 90.0}}}, "ground_state": {"method": "r²SCAN", "program": "dft", "energy_above_hull_meV_per_atom": 9, "magnetic_order": "none"}, "run_times": {"this_property": ["The learned potential PET-OMat, first guess at the structure, which DFT may not use (10 atoms): 8 s on 4 vCPUs (AMD EPYC).", "The learned potential PET-OMat, screening and relaxations of candidate slabs, 3 runs (at most 112 atoms): from 28 s (1 face) to 2.9 min (13 faces) on 16 vCPUs, summing to 4.3 min.", "r²SCAN relaxation in a fixed cell, 4 runs (cell with vacuum): from 35 s (20 atoms, 81 k-points, 5 steps) to 2.1 min (40 atoms, 24 k-points, 6 steps) on 16 vCPUs, summing to 4.5 min.", "r²SCAN single point, 8 runs: from 14 s (10 atoms, 1,183 k-points) to 76 s (40 atoms, 81 k-points, cell with vacuum) on 16 vCPUs, summing to 6.5 min.", "Together these used 4.1 vCPU-hours.", "These runs were for 4 cuts of its faces together."]}}